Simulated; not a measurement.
{"formula": "CoTa2Se6", "space_group": "P-1", "property": "band gap", "method": {"name": "HSE06, without phonons or spin–orbit coupling", "program": "dft", "known_error": "In our tests HSE06 left no gap in two magnets that are measured to have one of about 1 eV or more."}, "notes": ["The calculation keeps the crystal's symmetry, so it could miss a gap that needs orbitals or charges to order, or atoms to pair.", "The remaining notes are on the crystal's structure and ground state.", "Without a U, r²SCAN+rVV10 can turn an insulating sulfide or selenide with moments into a metal, as r²SCAN did GaV₄S₈ in our tests, though most such metals had no gap in HSE06 either.", "r²SCAN+rVV10 can give a metal moments that are too large, or that the real one lacks, and can choose the wrong order."], "caution": "The crystal's structure or ground state is in some doubt; see the notes after the results.", "structure": {"cell": {"a": 3.38, "b": 6.536, "c": 9.415, "alpha": 79.57, "beta": 81.47, "gamma": 76.4}, "sites": [["Co", "1a", 0, 0, 0], ["Ta", "2i", 0.3043, 0.0681, 0.2882], ["Se", "2i", 0.0354, 0.2187, 0.7733], ["Se", "2i", 0.2243, 0.7031, 0.8814], ["Se", "2i", 0.3343, 0.7803, 0.5376]], "relaxed_in": "r²SCAN+rVV10", "starting_structure": "a calculated one from the Alexandria database"}, "values": {"band_gap_eV": 0.0}, "ground_state": {"method": "r²SCAN+rVV10", "program": "dft", "energy_above_hull_meV_per_atom": 58, "band_gap_eV": 0.0, "band_gap_with_spin_orbit_eV": 0.0, "magnetic_order": "ferromagnetic", "kind_of_order_is_decided_in_this_method": false}, "notes_on_the_results": {"notes": ["Neither spin has a gap at the Fermi level in HSE06.", "The remaining notes are on the crystal's structure and ground state.", "The crystal's relaxation began in space group C2/m with 9 atoms in the primitive cell, and didn't keep that symmetry.", "The magnetic order is undecided, since an order that lay near or below parallel spins in rougher runs has no final run on this structure."]}, "run_times": {"this_property": ["HSE06 single point with band energies, 2 runs (9 atoms, 96 k-points, bands at 10 k-points, spin-polarised): 3.6 to 6.7 min each on 16 vCPUs (Intel Xeon).", "PBEsol+U single point, 2 runs (9 atoms, 18 k-points, spin-polarised): 10 s each on 4 vCPUs.", "PBEsol+U search for the lowest filling of the orbitals (9 atoms, 18 k-points, spin-polarised, light settings): 49 s on 4 vCPUs (Intel Xeon).", "Together these used 2.8 vCPU-hours."]}}